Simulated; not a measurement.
{"formula": "Mg2Ni5ZnB2", "space_group": "P4/mbm", "property": "optical response and colour of a metal", "method": {"name": "r²SCAN", "program": "dft", "known_error": "In our tests on 21 metals, its reflectance near 633 nm missed the measured one by 4 percentage points in the median, but by 19 to 28 in copper, TiN and AuAl₂, and in an earlier test by 38 in VN."}, "notes": ["The spectrum is that of independent particles, without local fields or spin–orbit coupling. The free electrons' damping isn't calculated, but taken as 0.1 eV. The transitions between bands are smeared by 0.1 eV, and their lifetimes, which would smooth peaks and dips, are left out.", "A reflectance is a flat surface's at normal incidence, and the colour is that of its mirror reflection in daylight. They and ε are means over polarisations. The film is free-standing and has that mean ε, and the sunlight is AM1.5G. The sphere is far smaller than the wavelength, and a value for a range is a mean over photon energy.", "The lowest plasmon is taken as the first energy at which ε₁ rises through zero with an ε₂ under 2, or under 5 if that zero is sharp. The strongest peak of energy loss can lie far higher. Over 8 eV ε₁ often grazes zero, so the plasmon can be many eV wide, and another zero could have counted. Its energy hasn't been tested against measurement."], "values": {"unscreened_plasma_energy_of_free_electrons_eV": 4.02, "least_unscreened_plasma_energy_over_polarisations_eV": 3.34, "polarisation_of_plasmon_and_onset": "along c", "lowest_plasmon_eV": 14.59, "interband_onset_eV": null, "reflectance_percent": {"450 nm": 48, "550 nm": 58, "633 nm": 59, "650 nm": 59}, "permittivity_at_633_nm": {"ε1": -5.8, "ε2": 17}, "interband_ε2": {"0.5 eV": 82, "0.75 eV": 51, "1 eV": 47, "1.25 eV": 28, "1.5 eV": 22, "2 eV": 16, "3 eV": 7.6, "5 eV": 8.3}, "plasmonic_quality_−ε1/ε2_at_633_nm": 0.35, "colour_CIELAB": {"L*": 81, "a*": -4, "b*": 9, "C*": 10}, "sunlight_absorbed_by_an_opaque_piece_percent": 38, "daylight_through_a_10_nm_film_percent": 30, "width_of_hyperbolic_range_eV": 0.0, "absorption_of_a_small_sphere_in_water_um2_per_um3": {"400 to 700 nm": 24, "700 to 1350 nm": 5.2}, "mean_interband_ε2_from_800_to_2500_nm": 43}, "structure": {"cell": {"a": 8.625, "c": 2.913}, "sites": [["Mg", "4g", 0.1763, 0.6763, 0], ["Ni", "2c", 0, 0.5, 0.5], ["Ni", "8j", 0.0701, 0.2226, 0.5], ["Zn", "2a", 0, 0, 0], ["B", "4g", 0.3782, 0.8782, 0]], "relaxed_in": "r²SCAN", "starting_structure": "a calculated one from the Alexandria database"}, "ground_state": {"method": "r²SCAN", "program": "dft", "energy_above_hull_meV_per_atom": 0, "magnetic_order": "none"}, "notes_on_the_results": {"notes": ["The free electrons' plasma energy is 4.02 eV (3.3 across c and 5.1 along c). The plasmon is given for light polarised along c, where the crystal conducts best. That polarisation's ε₁ first rises through zero at 3.16 eV, but with an ε₂ of 6.7 that is too damped to count as a plasmon. The lowest zero that is sharp, or has little loss, is the plasmon at 14.59 eV.", "For light polarised along c, the ε₂ of the transitions between bands is already over 1 at 0.3 eV, the lowest energy that is looked at, so no onset is given. A clear window, in which it stays under 1 just above the plasmon, is looked for only where the plasmon lies under 5 eV.", "At 633 nm, by axis, ε is −2.2 + 17i across c and −13 + 17i along c. Depending on the polarisation, it reflects 53% across c and 69% along c, a contrast of 16 points.", "The absorption of a small sphere of it in water has no strong, clear peak between 0.5 and 5 eV, but rises to 58 μm² per μm³ by 5 eV. The sphere's plasmon needs ε₁ near −3.5 and a small ε₂.", "From 3.69 eV to 4.95 eV, ε₁ is negative for one polarisation and positive for another. But to count as hyperbolic it has to be larger in size than ε₂ in both, and no such range is 0.05 eV wide. Within that stretch it comes nearest at 4.46 eV, where ε is 2.6 + 8.9i across c and −2.4 + 8.4i along c."]}, "run_times": {"this_property": ["r²SCAN single point with independent-particle optics (20 atoms, 288 k-points, 144-point k-mesh for the optics, 253 bands, k·p interpolation between the k-points): 3.8 min on 4 vCPUs (Intel Xeon)."]}}